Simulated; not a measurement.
{"formula": "NH4B11O16(OH)2", "space_group": "C2/c", "property": "orbital make-up of the electronic states", "method": {"name": "r²SCAN+rVV10, with Löwdin's projections of the states", "program": "our DFT code", "known_error": "In our tests on 61 crystals, our DFT code and VASP agreed within 0.05 eV on a centre and 1 point on a share nine times in ten, but another choice of orbitals often changes a share by 10 to 60% of itself, and typically moves a centre by 0.1 eV, or by 0.3 for an early metal's d and 0.7 for a metal's p."}, "notes": ["Our DFT code projects the states on free atoms' orbitals, made orthogonal by Löwdin's method, and our own script averages over energy, so counts and shares are approximate.", "A shell's centre is the mean energy of the middle 80% of its filled states, over all its element's atoms, and its marks are the means around their 10% and 90% points. Its count includes its share of the bonds, so a formally empty shell has one too.", "What a shell has below the lowest energy that is counted, as in the 2s bands of N, O and F, is left out, so its count can be short.", "Energies are from the valence-band top, and states are counted down to −12 eV. A shell may have gaps between its marks, so its centre is a mean and needn't be a level. Weight in a distant band can pull a mark far out, and the centre too.", "The shares of the highest filled and the lowest empty state are means over any states that are degenerate with them. Those within 0.3 eV can differ, since a flatter band nearby can outweigh that state.", "The remaining notes are on the crystal's structure and ground state.", "The gap in r²SCAN+rVV10 is typically 20 to 30% too narrow, by our tests."], "caution": "Some of these results are doubtful; see the notes after them.", "values": {"filled_shells": {"N 2p": {"electrons_per_atom": 4.2, "centre_eV": -6.43, "lower_mark_eV": -7.0, "upper_mark_eV": -4.4}, "H 1s": {"electrons_per_atom": 0.4, "centre_eV": -6.42, "lower_mark_eV": -7.4, "upper_mark_eV": -4.9}, "B 2p": {"electrons_per_atom": 1.1, "centre_eV": -4.82, "lower_mark_eV": -7.6, "upper_mark_eV": -2.2}, "O 2p": {"electrons_per_atom": 4.9, "centre_eV": -3.1, "lower_mark_eV": -7.5, "upper_mark_eV": -0.7}}, "shares_within_0.3_eV_of_the_valence_band_top_percent": {"O 2p": 94, "B 2p": 5, "the rest": 1}, "shares_within_0.3_eV_of_the_conduction_band_bottom_percent": {"H 1s": 17, "B 2p": 6, "O 2p": 2, "the rest": 75}, "shares_of_the_highest_filled_state_percent": {"O 2p": 95, "B 2p": 4, "the rest": 1}, "shares_of_the_lowest_empty_state_percent": {"H 1s": 19, "B 2p": 2, "O 2p": 1, "the rest": 78}}, "structure": {"cell": {"a": 14.177, "b": 9.952, "c": 10.686, "beta": 108.04}, "sites": [["N", "4e", 0, 0.2337, 0.25], ["H", "8f", 0.0586, 0.1742, 0.2994], ["H", "8f", 0.02, 0.2921, 0.1831], ["H", "8f", 0.194, 0.2715, 0.8163], ["B", "4e", 0, 0.862, 0.25], ["B", "8f", 0.0249, 0.2589, 0.9557], ["B", "8f", 0.0967, 0.0864, 0.6032], ["B", "8f", 0.1438, 0.4376, 0.0719], ["B", "8f", 0.2202, 0.022, 0.4891], ["B", "8f", 0.2283, 0.3673, 0.678], ["O", "8f", 0.056, 0.1947, 0.5246], ["O", "8f", 0.06, 0.2267, 0.857], ["O", "8f", 0.0634, 0.3558, 0.0505], ["O", "8f", 0.0669, 0.0519, 0.7065], ["O", "8f", 0.1555, 0.4632, 0.6645], ["O", "8f", 0.1648, 0.0071, 0.5711], ["O", "8f", 0.2072, 0.4268, 0.9987], ["O", "8f", 0.21, 0.1263, 0.4006], ["O", "8f", 0.238, 0.263, 0.7623]], "relaxed_in": "r²SCAN+rVV10", "starting_structure": "a measured one from the Crystallography Open Database"}, "ground_state": {"method": "r²SCAN+rVV10", "program": "our DFT code", "energy_above_hull_meV_per_atom": 13, "magnetic_order": "none"}, "notes_on_the_results": {"notes": ["The rest of the states lies in shells that aren't named, such as most elements' outer s, or in no orbital, as between the atoms. At the conduction-band bottom it is so large that the named shells are a poor description."]}, "run_times": {"this_property": ["Our DFT code, r²SCAN+rVV10 single point with density of states (72 atoms, 3×3×3 k-mesh, 294-point k-mesh for the density of states): 2.4 min on 16 vCPUs (AMD EPYC)."]}}